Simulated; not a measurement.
{"formula": "BiCd2InO6", "space_group": "R3", "property": "band gap", "method": {"name": "HSE06, without phonons or spin–orbit coupling, but for the values that name the coupling", "program": "our DFT code", "known_error": "In our tests on 31 oxides and halides of Zn, Cd, Ga, In, Ge, Sn or Sb, HSE06's gap was nearly always narrower than the measured one, by 0.55 eV on average."}, "notes": ["HSE06's band edges were sought on its k-mesh, at points where the ground state's bands lie at or near their edges, and where its own levels pointed to a narrower gap. So a place that symmetry doesn't fix is usually taken from those bands, and is only rough.", "The change that spin–orbit coupling makes to the gap is from HSE06 made self-consistent with it.", "Coordinates of k are in the reciprocal axes of the conventional cell."], "values": {"band_gap_eV": 1.62, "gap_type": "indirect, but nearly direct", "valence_top_at": "near k = (0.16, −0.09, 0.44)", "conduction_bottom_at": "Γ", "least_direct_gap_eV": 1.64, "least_direct_gap_at": "Γ", "band_gap_with_spin_orbit_eV": 1.64, "gap_type_with_spin_orbit": "direct, or nearly so", "least_direct_gap_with_spin_orbit_eV": 1.64}, "structure": {"cell": {"a": 5.609, "c": 14.997}, "sites": [["Bi", "3a", 0, 0, 0], ["Cd", "3a", 0, 0, 0.2136], ["Cd", "3a", 0, 0, 0.484], ["In", "3a", 0, 0, 0.6993], ["O", "9b", 0.0183, 0.3813, 0.2676], ["O", "9b", 0.0484, 0.6817, 0.7591]], "relaxed_in": "r²SCAN", "starting_structure": "a calculated one, made by putting other elements into a structure from the Materials Project or the Crystallography Open Database and relaxing it with the learned potential PET-OMat"}, "ground_state": {"method": "r²SCAN", "program": "our DFT code", "energy_above_hull_meV_per_atom": 0, "band_gap_eV": 0.71, "band_gap_with_spin_orbit_eV": 0.73, "magnetic_order": "none"}, "notes_on_the_results": {"notes": ["At their nearest, the two edges' k-points lie 0.26 Å⁻¹ apart.", "The coupling changes the ground state's gap by at most a third, and on average narrows its direct gaps by under a third of the least one, so the bands are taken not to be inverted by it.", "The remaining notes are on the crystal's structure and ground state.", "An estimate puts this formula's other structure higher. It rests on a stored DFT result in VASP's r²SCAN, shifted by a fit to the scale of our DFT code's r²SCAN. Only the shift depends on a structure that a learned potential relaxed."]}, "run_times": {"this_property": ["Our DFT code, HSE06 single point with band energies (10 atoms, 5×5×5 k-mesh, bands at 6 k-points): 51 s on 16 vCPUs (Intel Xeon).", "Our DFT code, HSE06+SOC single point with band energies (10 atoms, 5×5×5 k-mesh, bands at 2 k-points): 4.8 min on 16 vCPUs (AMD EPYC).", "Together these used 91 vCPU-minutes."]}}